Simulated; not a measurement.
{"formula": "KMnNpSe3", "space_group": "P2_1/m", "property": "electric field gradients and quadrupole couplings", "method": {"name": "r²SCAN+rVV10", "program": "dft", "known_error": "In our tests on 74 crystals, none a known magnet or with a U, 83 quadrupole couplings lay typically 10% from the measured ones, but small ones can be far off, and in four salts with nearly degenerate d orbitals Fe's Mössbauer splittings were mostly 1.6 to 3 times too large."}, "notes": ["The gradients are for atoms at rest. Vzz is the tensor's principal value of largest size. A coupling is the size of eQVzz/h, for the isotope's tabulated quadrupole moment Q (Stone, IAEA, INDC(NDS)-0833, 2021). A site's number counts its element's sites in the structure's order.", "Spin–orbit coupling is left out, which can move the gradients at and beside Np. In our tests it moved some heavy elements' by next to nothing, and Bi's in Bi₂Se₃ by over half.", "The gradients are those of the magnetic state, whose order, uneven filling of the orbitals or slight distortion can give a site a gradient or an asymmetry that the structure's symmetry forbids. Where it makes a site's atoms differ, the largest is given. An NQR line leaves out the hyperfine field of that order, which would split it.", "The remaining notes are on the crystal's structure and ground state.", "A partly filled 5f shell has several states in r²SCAN, and a calculation can end in one that is up to 0.1 eV per atom above the lowest, with another gap and another ranking of the magnetic orders.", "The ground state's moments on neptunium are the spins alone, without the orbital moments that spin–orbit coupling brings. The real moments on neptunium, and their order, may be quite different, or they may vanish.", "r²SCAN puts the filled 5f levels of neptunium too high and the empty ones too low, so the real gap may be much wider than r²SCAN's.", "r²SCAN+rVV10 can choose the wrong magnetic order, or give one to a crystal that really has none."], "caution": "Some of these results are doubtful; see the notes after them.", "structure": {"cell": {"a": 9.01, "b": 4.231, "c": 9.579, "beta": 104.56}, "sites": [["K", "2e", 0.1945, 0.25, 0.2273], ["Mn", "2e", 0.0802, 0.25, 0.5989], ["Np", "2e", 0.6689, 0.25, 0.1474], ["Se", "2e", 0.1083, 0.25, 0.8614], ["Se", "2e", 0.5484, 0.25, 0.8374], ["Se", "2e", 0.7989, 0.25, 0.4741]], "relaxed_in": "r²SCAN+rVV10", "starting_structure": "a calculated one from the Alexandria database"}, "values": {"sites": {"K": {"Vzz_1e21_V_per_m2": 0.69, "asymmetry": 0.85, "isotope": "39K", "quadrupole_coupling_size_MHz": 1.0, "highest_NQR_line_MHz": 0.559}, "Mn": {"Vzz_1e21_V_per_m2": -2.37, "asymmetry": 0.68, "Vzz_axis": "at 21° to its shortest bond (to Se)", "isotope": "55Mn", "quadrupole_coupling_size_MHz": 18.9, "highest_NQR_line_MHz": 5.27}, "Np": {"Vzz_1e21_V_per_m2": null}, "Se1": {"Vzz_1e21_V_per_m2": 6.38, "asymmetry": 0.12}, "Se2": {"Vzz_1e21_V_per_m2": 1.77, "asymmetry": 0.66}, "Se3": {"Vzz_1e21_V_per_m2": -5.87, "asymmetry": 0.49}}}, "ground_state": {"method": "r²SCAN+rVV10", "program": "dft", "energy_above_hull_meV_per_atom": 19, "magnetic_order": "antiferromagnetic"}, "notes_on_the_results": {"notes": ["In 10²¹ V/m², Vzz comes out as +16.0 (asymmetry 0.39) at Np. That isn't given as a value, since the f shell may be partly filled, and this calculation can't be relied on for which of its orbitals are filled.", "By Löwdin's projections, Mn's d orbitals hold 5.47 electrons, and dxy + dx²−y² − (dxz + dyz)/2 − dz² is −0.04, with z along the axis of Vzz. These counts move charge from anions to cations, so they compare only between sites with like neighbours, and to about 0.03 electron. A positive imbalance makes Vzz more positive, but uneven p orbitals, which aren't counted, often outweigh it.", "Where the asymmetry is near 1, Vzz's sign and axis say little."]}, "run_times": {"this_property": ["r²SCAN+rVV10 single point with electric field gradients (24 atoms, 60 k-points, spin-polarised): 2.1 min on 16 vCPUs (Intel Xeon).", "r²SCAN+rVV10 single point (24 atoms, 60 k-points, spin-polarised): 2.5 min on 16 vCPUs (Intel Xeon).", "Together these used 74 vCPU-minutes."]}}